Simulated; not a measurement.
{"formula": "Ba3Ir2O9", "space_group": "R-3c", "property": "effective masses", "method": {"name": "r²SCAN without spin–orbit coupling or phonons, as the bare bands' conductivity masses, averaged over each edge's carriers at 300 K", "program": "The DFT code and BoltzTraP2 26.3.1", "known_error": "We have no test on magnets or on bands as narrow as its electrons' and holes', whose masses depend strongly on the functional, and whose real carriers often hop as small polarons."}, "notes": ["A carrier's mass is the harmonic mean over directions.", "The distance to the next band is the least at one k-point, among the states within 0.1 eV of the edge.", "Spin–orbit coupling on its heavy atoms can change the masses markedly.", "The moments are held in their order, which a real crystal may have lost at 300 K. Another order, even of nearly the same energy, can halve or double a heavy mass.", "Coordinates of k are in the reciprocal axes of the conventional cell.", "The remaining notes are on the crystal's structure and ground state.", "With spin–orbit coupling a gap in r²SCAN is usually too narrow, so it needn't be nearer the real one than the gap without.", "The magnetic orders were compared without spin–orbit coupling, which is strong on Ir, and can change which is lowest.", "r²SCAN can choose the wrong magnetic order, or give one to a crystal that really has none."], "caution": "Some of these results are doubtful; see the notes after them.", "structure": {"cell": {"a": 10.042, "c": 14.025}, "sites": [["Ba", "18e", 0.3361, 0, 0.25], ["Ir", "12c", 0, 0, 0.1498], ["O", "18e", 0.852, 0, 0.25], ["O", "36f", 0.0013, 0.1635, 0.4127]], "relaxed_in": "r²SCAN", "starting_structure": "a calculated one from the Alexandria database"}, "values": {"electron_mass_mₑ": 13, "electron_masses_by_direction_mₑ": {"in the ab plane": 11, "along c": 18}, "electron_density_of_states_mass_mₑ": 16, "effective_density_of_conduction_states_at_300_K_per_cm3": 1.6e+21, "conduction_bottom_at": "zone-boundary point k = (0, 0.5, 1)", "distance_to_the_next_conduction_band_of_its_spin_eV": 0.0, "hole_mass_mₑ": 4.5, "hole_masses_by_direction_mₑ": {"in the ab plane": 16, "along c": 1.8}, "hole_density_of_states_mass_mₑ": 11, "effective_density_of_valence_states_at_300_K_per_cm3": 9.5e+20, "valence_top_at": "zone-boundary point k = (0, 0.5, 1)", "distance_to_the_next_valence_band_of_its_spin_eV": 0.0}, "ground_state": {"method": "r²SCAN", "program": "dft", "energy_above_hull_meV_per_atom": 0, "magnetic_order": "antiferromagnetic"}, "notes_on_the_results": {"notes": ["The gap of these bands, 1.14 eV, is well under HSE06's, 2.35, so their edges may be other states than the real ones, or have other shapes.", "The remaining notes are on the crystal's structure and ground state.", "Without a U, the gap in r²SCAN of a compound with moments on an open d shell can be several times too narrow."]}, "run_times": {"this_property": ["r²SCAN single point with band energies, 6 runs (28 atoms, 108 k-points, spin-polarised): from 29 s (bands at 19 k-points) to 3.2 min (bands at 320 k-points) on 16 vCPUs (AMD EPYC), summing to 12 min.", "BoltzTraP2, band interpolation and Boltzmann transport (28 atoms, 24 bands, 442 irreducible k-points): 14 s on 4 vCPUs (AMD EPYC).", "Together these used 3.1 vCPU-hours."]}}